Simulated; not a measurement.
{"material": "amorphous Al₀.₈Ca₀.₂O₁.₀₂N₀.₂₅ on monolayer MoS₂", "family": "amorphous insulators on monolayer channels", "design": {"channel": "MoS2", "host": "Al", "guest": "Ca", "share": 0.2, "nitrogen": 0.2}, "what": "one periodic stack of amorphous Al₀.₈Ca₀.₂O₁.₀₂N₀.₂₅ and monolayer MoS₂, with two interfaces", "formula": "Al48Ca12Mo12H8N16O64S24", "method": "A stack is periodic, with one perfect trigonal prismatic sheet of 12 formula units between the two faces of a film of the insulator. The film was melted and quenched alone by the learned potential PET-MAD, with every mass set to 25 u, and four hydrogens on each face, which extra anions balance (two H₂O in an oxide). Restraints kept it within 21 Å, the anions apart, and each hydrogen on an anion near its face. That potential, with D3's dispersion, laid the sheet on the film and set the stack's height. Then r²SCAN+rVV10 relaxed its atoms for up to about eight steps at Γ, and r²SCAN at one other k-point lined up the sheet and the film's middle by the potentials at their atoms. The insulator's edges are medians over 6 cells of the glass alone, which PET-MAD quenched and r²SCAN relaxed. They are from PBE0 with 1/ε∞ of exact exchange, in one snapshot of PET-MAD's zero-point and 300 K vibrations. The sheet is cut from the 2H crystal, as r²SCAN+rVV10 relaxes that. Its edges are the free sheet's in HSE06, each moved as spin–orbit coupling moves r²SCAN's. The code is our DFT code, but for the crystal, the spin–orbit shifts and the glass's ε∞, which are VASP's.", "check_against_measurements": {"summary": "This method failed its check, against 20 barriers for holes by photoemission on MoS₂ and WS₂ of one or more layers. A change of insulator was 1.31 eV off (root mean square), where 0.5 was allowed and predicting no change gives 1.28. The values were 1.0 eV off, and the worst, one each of TiO₂ and ZnO, 2.5 eV. Three changes of channel on silica were 0.95 eV off, against 0.57. Six conduction edges by internal photoemission were from 0.4 eV too low to 1.4 eV too high. These figures are from before hydrogen was tethered to the anions in the melt. The channel's gap, which the barrier for electrons subtracts, is unchecked, as are the density, the permittivity and the bonds.", "properties": {}}, "caveats": ["The barriers rest on the dipoles of the film's faces, which the potential and the assumed amount of hydrogen set, and the standard errors leave that out. The potential feels no long-range field, and nothing keeps a film unpolarised. So a stack's barriers are for the film's middle, between faces whose own can differ by 2 eV. An insulator that is grown on a sheet may meet it quite differently, and its screening of the sheet's gap isn't included.", "A stack has a gap if r²SCAN gives it over 0.3 eV at its one k-point. The others are averaged in, and the mean is unsound if they are the majority.", "By our own rule, a cell is partly crystallised if its cations' strongest Bragg peak is over half a perfect crystal's. Glassy ones have 0.15 to 0.4 of it, and some lie between.", "The hybrid's gaps of these glasses can miss those of real films by about 2 eV either way. Silica's is 9.9 eV against a measured 8.9 (Afanas'ev and Stesmans, 2000).", "The quick quench leaves defects in some films, such as molecules of water, or silicon with under four anions."], "against_photoemission": "This very pair wasn't compared. In the check's Al₂O₃ on monolayer MoS₂, the insulator's conduction edge over the channel's valence edge is 0.31 eV above one group's measured value, and the barrier for holes is 0.61 eV below one group's measured value. In the check's Al₂O₃ on multilayer MoS₂, the barrier for holes is within 0.1 eV of the median of 2 series of measurements (whose values span 0.0 eV). Nitrogen moves the valence edge, and this design may miss by another amount.", "this_stack": {"electron_barrier_ev": 2.878, "hole_barrier_ev": 0.68, "r2scan_gap_at_one_k_point_ev": 0.959}, "mean_of_all_stacks": {"electron_barrier_ev": 2.554, "hole_barrier_ev": 1.006, "percent_with_a_gap": 87.5}, "partly_crystallised": false, "strongest_bragg_peak_of_the_cations": 0.209, "closest_pair_across_without_hydrogen": {"atoms": "S–Al", "angstrom": 2.59}, "hydrogens_on_no_anion": 0, "oxygens_with_two_or_more_hydrogens": 0, "quench_ps": 14.4, "structure_from_learned_potential": {"lattice_angstrom": [[11.0, 0.0, 0.0], [-5.5, 9.526, 0.0], [0.0, 0.0, 25.33]], "sites_fractional": [["Mo", 0.1491, 0.6739, 0.0613], ["S", 0.8182, 0.3419, 0.0007], ["S", 0.8173, 0.3411, 0.1237], ["Mo", 0.3195, 0.0115, 0.0617], ["S", 0.9823, 0.6737, 0.0006], ["S", 0.984, 0.6749, 0.1232], ["Mo", 0.1507, 0.1775, 0.0622], ["S", 0.8192, 0.8431, 0.9999], ["S", 0.8182, 0.8434, 0.1229], ["Mo", 0.3187, 0.5087, 0.0615], ["S", 0.985, 0.1765, 0.0004], ["S", 0.984, 0.1758, 0.1235], ["Mo", 0.485, 0.8421, 0.0604], ["S", 0.1504, 0.5072, 0.0005], ["S", 0.1515, 0.5091, 0.123], ["Mo", 0.4859, 0.3426, 0.0616], ["S", 0.1509, 0.0117, 0.0021], ["S", 0.151, 0.0093, 0.1231], ["Mo", 0.6532, 0.6757, 0.0614], ["S", 0.3185, 0.3421, 0.0003], ["S", 0.3195, 0.3426, 0.1227], ["Mo", 0.8188, 0.0097, 0.0613], ["S", 0.4862, 0.6751, 0.0], ["S", 0.487, 0.6774, 0.1224], ["Mo", 0.6512, 0.1761, 0.0615], ["S", 0.3165, 0.8438, 0.0006], ["S", 0.3165, 0.841, 0.1216], ["Mo", 0.8169, 0.5076, 0.0621], ["S", 0.4861, 0.1774, 0.0001], ["S", 0.4858, 0.1769, 0.1232], ["Mo", 0.9834, 0.8415, 0.062], ["S", 0.6521, 0.5081, 0.0001], ["S", 0.6515, 0.5093, 0.1233], ["Mo", 0.9839, 0.3409, 0.0621], ["S", 0.6527, 0.0103, 0.9996], ["S", 0.6489, 0.0078, 0.1214], ["O", 0.0508, 0.9682, 0.5723], ["O", 0.6563, 0.426, 0.5893], ["Al", 0.7639, 0.4671, 0.8308], ["Al", 0.6327, 0.8158, 0.8132], ["Ca", 0.3712, 0.3932, 0.7029], ["Al", 0.8592, 0.0075, 0.2886], ["O", 0.8649, 0.7713, 0.6994], ["O", 0.9062, 0.0897, 0.7207], ["O", 0.3119, 0.4557, 0.5901], ["O", 0.0934, 0.6492, 0.7239], ["Al", 0.3553, 0.0476, 0.4384], ["Al", 0.3092, 0.8611, 0.8905], ["Al", 0.5262, 0.1676, 0.8646], ["O", 0.2192, 0.0564, 0.4732], ["Al", 0.2096, 0.1326, 0.3717], ["Al", 0.0974, 0.6283, 0.5638], ["O", 0.333, 0.1852, 0.5792], ["O", 0.8293, 0.1349, 0.5544], ["O", 0.6261, 0.4984, 0.8511], ["Al", 0.6795, 0.7056, 0.7096], ["O", 0.9325, 0.4379, 0.2955], ["Ca", 0.7741, 0.2267, 0.2679], ["N", 0.0354, 0.0658, 0.2643], ["O", 0.3332, 0.8994, 0.3198], ["O", 0.8608, 0.1363, 0.3326], ["Al", 0.1195, 0.1422, 0.4752], ["O", 0.3738, 0.1493, 0.3842], ["Al", 0.2328, 0.2709, 0.5882], ["O", 0.5386, 0.0685, 0.4397], ["N", 0.3837, 0.8852, 0.705], ["O", 0.7859, 0.5796, 0.3251], ["O", 0.399, 0.9982, 0.6023], ["Al", 0.9373, 0.0575, 0.792], ["Al", 0.7261, 0.6913, 0.2988], ["Al", 0.9361, 0.0532, 0.5569], ["O", 0.0025, 0.2245, 0.8215], ["N", 0.3331, 0.4509, 0.8362], ["O", 0.5595, 0.8273, 0.3908], ["Al", 0.2126, 0.2146, 0.2647], ["N", 0.1461, 0.2342, 0.4134], ["O", 0.4574, 0.7869, 0.8001], ["O", 0.5481, 0.2141, 0.6837], ["O", 0.8454, 0.6851, 0.5993], ["Al", 0.7739, 0.0004, 0.6708], ["O", 0.4764, 0.4056, 0.5127], ["Al", 0.1883, 0.8299, 0.3642], ["O", 0.8047, 0.8565, 0.3299], ["N", 0.2831, 0.855, 0.4272], ["O", 0.4602, 0.3246, 0.7686], ["O", 0.6258, 0.3623, 0.4253], ["O", 0.1664, 0.3469, 0.7392], ["Ca", 0.8549, 0.5311, 0.4123], ["O", 0.6997, 0.7175, 0.7791], ["O", 0.1806, 0.5783, 0.5099], ["O", 0.4438, 0.8068, 0.4916], ["O", 0.1303, 0.8783, 0.6475], ["Al", 0.1614, 0.3771, 0.8057], ["Al", 0.3098, 0.589, 0.626], ["O", 0.0484, 0.6582, 0.3664], ["Al", 0.8845, 0.7655, 0.7708], ["O", 0.2743, 0.3952, 0.2415], ["Al", 0.2972, 0.3957, 0.3857], ["Al", 0.2692, 0.7958, 0.2577], ["O", 0.5638, 0.7114, 0.8712], ["O", 0.3758, 0.605, 0.6915], ["Al", 0.2604, 0.7625, 0.491], ["Ca", 0.8069, 0.9816, 0.4006], ["Al", 0.0949, 0.6448, 0.7923], ["O", 0.6037, 0.2215, 0.525], ["O", 0.5824, 0.2067, 0.2988], ["Al", 0.9553, 0.8549, 0.6305], ["O", 0.433, 0.9615, 0.2294], ["Ca", 0.015, 0.3626, 0.3601], ["Al", 0.0738, 0.8502, 0.8381], ["O", 0.3083, 0.6994, 0.8978], ["Al", 0.0105, 0.5063, 0.6754], ["Al", 0.5697, 0.262, 0.7495], ["Ca", 0.9993, 0.8383, 0.494], ["Al", 0.05, 0.2462, 0.6914], ["O", 0.6052, 0.5467, 0.6792], ["N", 0.2897, 0.0975, 0.2539], ["N", 0.0862, 0.7671, 0.2631], ["Al", 0.4088, 0.9145, 0.7777], ["O", 0.5383, 0.6143, 0.3082], ["O", 0.8573, 0.9549, 0.6217], ["Al", 0.4251, 0.064, 0.2835], ["O", 0.7433, 0.3757, 0.7712], ["Ca", 0.3964, 0.5687, 0.5101], ["Al", 0.7376, 0.5413, 0.6445], ["O", 0.1576, 0.2186, 0.6496], ["O", 0.9353, 0.0061, 0.4839], ["Ca", 0.979, 0.3385, 0.5096], ["O", 0.6436, 0.8411, 0.7006], ["Ca", 0.5678, 0.9691, 0.5583], ["O", 0.7589, 0.9879, 0.8126], ["Al", 0.6656, 0.2438, 0.4579], ["O", 0.407, 0.2222, 0.8714], ["Al", 0.5056, 0.2946, 0.5532], ["O", 0.756, 0.7052, 0.231], ["Ca", 0.7889, 0.2074, 0.8106], ["Al", 0.4868, 0.0449, 0.6623], ["Al", 0.4669, 0.886, 0.4274], ["N", 0.0018, 0.9355, 0.8011], ["Al", 0.5919, 0.486, 0.4592], ["N", 0.9384, 0.6546, 0.8164], ["Al", 0.5261, 0.8693, 0.2332], ["N", 0.7155, 0.9763, 0.2399], ["O", 0.1097, 0.2233, 0.5356], ["O", 0.154, 0.8746, 0.9013], ["N", 0.471, 0.518, 0.4183], ["O", 0.2931, 0.2847, 0.3275], ["Al", 0.3556, 0.5592, 0.2827], ["O", 0.4716, 0.0004, 0.889], ["N", 0.1581, 0.6199, 0.6301], ["O", 0.5224, 0.1005, 0.791], ["O", 0.1614, 0.5429, 0.8161], ["O", 0.6527, 0.0507, 0.6485], ["Al", 0.4715, 0.786, 0.6789], ["Ca", 0.5457, 0.3579, 0.3418], ["Al", 0.2267, 0.9716, 0.5836], ["Al", 0.1018, 0.9422, 0.2767], ["Ca", 0.7686, 0.2837, 0.6136], ["Al", 0.2018, 0.7779, 0.6739], ["O", 0.8448, 0.316, 0.4399], ["N", 0.3679, 0.7028, 0.2446], ["O", 0.9199, 0.4936, 0.5525], ["O", 0.7063, 0.3052, 0.8686], ["O", 0.4559, 0.7588, 0.6085], ["O", 0.8457, 0.4834, 0.6664], ["Al", 0.3574, 0.6231, 0.8418], ["O", 0.1209, 0.9522, 0.3513], ["Al", 0.9597, 0.6077, 0.3028], ["N", 0.1679, 0.8079, 0.5395], ["Al", 0.7968, 0.5556, 0.546], ["O", 0.9662, 0.3313, 0.6653], ["N", 0.7762, 0.6138, 0.4819], ["N", 0.2839, 0.5344, 0.3501], ["Al", 0.477, 0.6485, 0.3717], ["Al", 0.4373, 0.3673, 0.8343], ["O", 0.235, 0.8311, 0.816], ["H", 0.8369, 0.704, 0.2175], ["H", 0.2966, 0.0804, 0.2147], ["H", 0.2609, 0.4133, 0.2053], ["H", 0.7572, 0.9672, 0.2052], ["H", 0.2497, 0.6307, 0.9241], ["H", 0.574, 0.7516, 0.9059], ["H", 0.6344, 0.5885, 0.8591], ["H", 0.1464, 0.9285, 0.9308]]}, "structure_after_r2scan": {"lattice_angstrom": [[11.0, 0.0, 0.0], [-5.5, 9.526, 0.0], [0.0, 0.0, 25.33]], "sites_fractional": [["Mo", 0.0785, 0.6097, 0.0667], ["S", 0.7449, 0.2752, 0.0041], ["S", 0.7455, 0.2747, 0.1279], ["Mo", 0.247, 0.9447, 0.0667], ["S", 0.9124, 0.6089, 0.0045], ["S", 0.9114, 0.6089, 0.1283], ["Mo", 0.0795, 0.1107, 0.0654], ["S", 0.7476, 0.7762, 0.0031], ["S", 0.7445, 0.7762, 0.1265], ["Mo", 0.2463, 0.4427, 0.0652], ["S", 0.9135, 0.111, 0.0032], ["S", 0.9137, 0.1102, 0.1267], ["Mo", 0.4115, 0.7738, 0.0656], ["S", 0.0794, 0.4444, 0.004], ["S", 0.0793, 0.4421, 0.1278], ["Mo", 0.4133, 0.2769, 0.0648], ["S", 0.0789, 0.9432, 0.0057], ["S", 0.0786, 0.9436, 0.1283], ["Mo", 0.5796, 0.6093, 0.0646], ["S", 0.2461, 0.2766, 0.0032], ["S", 0.2464, 0.2753, 0.1267], ["Mo", 0.7474, 0.9428, 0.0647], ["S", 0.4124, 0.6085, 0.0033], ["S", 0.4135, 0.6082, 0.1268], ["Mo", 0.5785, 0.1087, 0.0658], ["S", 0.2452, 0.7775, 0.0057], ["S", 0.2465, 0.7767, 0.1283], ["Mo", 0.7457, 0.4423, 0.0659], ["S", 0.413, 0.1099, 0.0039], ["S", 0.4145, 0.1127, 0.1269], ["Mo", 0.9119, 0.7751, 0.0663], ["S", 0.5805, 0.4425, 0.0031], ["S", 0.5788, 0.4435, 0.1271], ["Mo", 0.9123, 0.2761, 0.0654], ["S", 0.5787, 0.9414, 0.0039], ["S", 0.5785, 0.9387, 0.1264], ["O", 0.067, 0.9824, 0.5711], ["O", 0.6747, 0.4388, 0.5882], ["Al", 0.7803, 0.4823, 0.8304], ["Al", 0.6485, 0.8307, 0.8118], ["Ca", 0.3919, 0.4046, 0.702], ["Al", 0.8735, 0.0258, 0.2871], ["O", 0.8823, 0.789, 0.699], ["O", 0.9248, 0.1058, 0.7204], ["O", 0.3327, 0.4724, 0.5881], ["O", 0.1112, 0.6655, 0.7224], ["Al", 0.3752, 0.065, 0.4369], ["Al", 0.3241, 0.8768, 0.8858], ["Al", 0.5438, 0.1822, 0.8659], ["O", 0.2362, 0.0728, 0.4701], ["Al", 0.2298, 0.1512, 0.3717], ["Al", 0.1163, 0.6445, 0.5619], ["O", 0.3509, 0.1998, 0.5771], ["O", 0.8502, 0.1531, 0.5543], ["O", 0.6447, 0.515, 0.853], ["Al", 0.696, 0.7204, 0.7081], ["O", 0.95, 0.4564, 0.2939], ["Ca", 0.7901, 0.2449, 0.2678], ["N", 0.0492, 0.0856, 0.2617], ["O", 0.3465, 0.9147, 0.3158], ["O", 0.8764, 0.1547, 0.3312], ["Al", 0.1383, 0.1602, 0.4739], ["O", 0.3939, 0.1661, 0.3826], ["Al", 0.253, 0.2874, 0.5871], ["O", 0.5589, 0.0855, 0.4377], ["N", 0.4016, 0.8999, 0.7038], ["O", 0.8029, 0.5974, 0.3251], ["O", 0.4167, 0.0136, 0.6015], ["Al", 0.9536, 0.073, 0.7915], ["Al", 0.7459, 0.7105, 0.2979], ["Al", 0.9553, 0.0696, 0.5561], ["O", 0.0175, 0.2391, 0.8221], ["N", 0.348, 0.4651, 0.8399], ["O", 0.5809, 0.8454, 0.3898], ["Al", 0.2277, 0.2342, 0.2638], ["N", 0.1664, 0.2555, 0.4127], ["O", 0.4724, 0.802, 0.7999], ["O", 0.553, 0.2267, 0.6853], ["O", 0.8628, 0.6981, 0.5993], ["Al", 0.7921, 0.0176, 0.6702], ["O", 0.4965, 0.4208, 0.5108], ["Al", 0.2076, 0.8493, 0.3629], ["O", 0.8231, 0.8762, 0.3285], ["N", 0.3036, 0.8728, 0.4254], ["O", 0.4769, 0.3415, 0.7714], ["O", 0.6472, 0.3784, 0.4239], ["O", 0.1893, 0.3543, 0.7413], ["Ca", 0.8755, 0.5467, 0.4113], ["O", 0.7141, 0.7306, 0.7782], ["O", 0.1997, 0.5944, 0.5081], ["O", 0.4624, 0.8229, 0.4904], ["O", 0.1477, 0.894, 0.6466], ["Al", 0.1787, 0.3899, 0.8069], ["Al", 0.3295, 0.6044, 0.6244], ["O", 0.0669, 0.6781, 0.3642], ["Al", 0.8997, 0.7801, 0.77], ["O", 0.2914, 0.4155, 0.2409], ["Al", 0.3178, 0.4156, 0.3839], ["Al", 0.2804, 0.8116, 0.2543], ["O", 0.58, 0.7291, 0.8709], ["O", 0.3947, 0.6186, 0.6903], ["Al", 0.2787, 0.7784, 0.489], ["Ca", 0.826, 0.0031, 0.3999], ["Al", 0.1092, 0.6568, 0.7905], ["O", 0.6225, 0.2357, 0.5234], ["O", 0.5958, 0.223, 0.2946], ["Al", 0.9723, 0.8697, 0.6297], ["O", 0.4397, 0.9765, 0.2249], ["Ca", 0.0357, 0.38, 0.3581], ["Al", 0.0856, 0.8612, 0.8379], ["O", 0.3232, 0.7163, 0.8971], ["Al", 0.03, 0.5222, 0.6737], ["Al", 0.5828, 0.2761, 0.7505], ["Ca", 0.0161, 0.8544, 0.4926], ["Al", 0.0725, 0.2615, 0.6921], ["O", 0.6245, 0.56, 0.679], ["N", 0.3023, 0.1156, 0.252], ["N", 0.0973, 0.7842, 0.2597], ["Al", 0.425, 0.929, 0.7758], ["O", 0.5583, 0.6362, 0.3048], ["O", 0.8749, 0.9708, 0.6211], ["Al", 0.4378, 0.0804, 0.2801], ["O", 0.7575, 0.389, 0.7712], ["Ca", 0.4165, 0.5843, 0.5079], ["Al", 0.7549, 0.5523, 0.6437], ["O", 0.1799, 0.2365, 0.649], ["O", 0.954, 0.0245, 0.4826], ["Ca", 0.002, 0.3552, 0.507], ["O", 0.6614, 0.8578, 0.7], ["Ca", 0.5841, 0.9832, 0.5577], ["O", 0.7742, 0.0027, 0.8115], ["Al", 0.6858, 0.2592, 0.4566], ["O", 0.4276, 0.2398, 0.8742], ["Al", 0.5244, 0.3091, 0.5515], ["O", 0.7922, 0.7256, 0.2311], ["Ca", 0.8049, 0.2222, 0.8098], ["Al", 0.5038, 0.0624, 0.6615], ["Al", 0.4871, 0.9027, 0.4263], ["N", 0.015, 0.9485, 0.8018], ["Al", 0.6126, 0.5022, 0.4576], ["N", 0.9545, 0.6685, 0.8161], ["Al", 0.5382, 0.8894, 0.2268], ["N", 0.7275, 0.9944, 0.2384], ["O", 0.1288, 0.2387, 0.5351], ["O", 0.1682, 0.884, 0.9009], ["N", 0.4943, 0.5346, 0.4154], ["O", 0.3104, 0.3014, 0.3264], ["Al", 0.3755, 0.5821, 0.281], ["O", 0.4857, 0.0156, 0.8922], ["N", 0.1777, 0.6361, 0.6284], ["O", 0.5366, 0.1137, 0.7923], ["O", 0.178, 0.5574, 0.8151], ["O", 0.6718, 0.071, 0.6488], ["Al", 0.489, 0.8003, 0.6782], ["Ca", 0.5638, 0.3738, 0.3409], ["Al", 0.2442, 0.9871, 0.5823], ["Al", 0.1156, 0.9615, 0.2753], ["Ca", 0.7935, 0.2995, 0.6102], ["Al", 0.2203, 0.7941, 0.6719], ["O", 0.865, 0.3303, 0.4384], ["N", 0.3819, 0.7205, 0.2404], ["O", 0.9391, 0.5076, 0.5514], ["O", 0.724, 0.3204, 0.8687], ["O", 0.4758, 0.7752, 0.6082], ["O", 0.8634, 0.4946, 0.6655], ["Al", 0.3741, 0.6385, 0.8418], ["O", 0.1398, 0.9715, 0.3492], ["Al", 0.9752, 0.6255, 0.3014], ["N", 0.1866, 0.8244, 0.5377], ["Al", 0.816, 0.5706, 0.5452], ["O", 0.9909, 0.3487, 0.6661], ["N", 0.7965, 0.6292, 0.4811], ["N", 0.3062, 0.5556, 0.3487], ["Al", 0.4996, 0.6675, 0.37], ["Al", 0.4541, 0.3832, 0.837], ["O", 0.2518, 0.8475, 0.8151], ["H", 0.8829, 0.7354, 0.224], ["H", 0.3076, 0.098, 0.2127], ["H", 0.2635, 0.4331, 0.2069], ["H", 0.7723, 0.9827, 0.2049], ["H", 0.25, 0.6434, 0.9183], ["H", 0.5944, 0.7735, 0.9049], ["H", 0.654, 0.6067, 0.8583], ["H", 0.1443, 0.9157, 0.9334]]}, "definitions": "The barrier for holes is the channel's valence edge less the insulator's, and that for electrons is the insulator's conduction edge less the channel's. By our own rule, the glass's valence edge passes over one filled level for every 20 anions, which in oxides usually puts it 0.2 to 0.7 eV under the highest, and with nitrogen can put it further. Its conduction edge passes over up to as many empty levels that are spread over fewer than ten atoms.", "run_times": ["r²SCAN and HSE06 on the channel in our DFT code, 2 runs (3 to 12 atoms): 8 to 30 s each on 16 vCPUs (AMD EPYC, Intel Xeon).", "melt, quench and vibrations of the glass with PET-MAD, 6 runs (125 atoms): 1,982 to 4,266 s each on 4 vCPUs (AMD EPYC).", "r²SCAN relaxation of the glass in our DFT code, 6 runs (125 atoms): 83 to 219 s each on 16 vCPUs (AMD EPYC, Intel Xeon).", "levels of the glass in our DFT code, once with HSE06 and twice with dielectric-dependent PBE0, 6 runs (125 atoms): 193 to 330 s each on 16 vCPUs (AMD EPYC, Intel Xeon).", "melt and quench of the film with PET-MAD, 16 runs (148 atoms): 2,238 to 3,817 s each on 4 vCPUs (AMD EPYC).", "relaxation of the sheet on the film with PET-MAD and D3, 16 runs (184 atoms): 375 to 925 s each on 4 vCPUs (AMD EPYC).", "r²SCAN+rVV10 relaxation of the stack in our DFT code, 16 runs (184 atoms): 57 to 142 s each on 16 vCPUs (AMD EPYC, Intel Xeon)."]}